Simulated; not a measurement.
{"formula": "CdZnTeSe", "space_group": "P3m1", "property": "effective masses", "method": {"name": "r²SCAN+rVV10 without spin–orbit coupling or phonons, as the bare bands' conductivity masses, averaged over each edge's carriers at 300 K", "program": "The DFT code and BoltzTraP2 26.3.1", "known_error": "In our tests against HSE06 with spin–orbit coupling, r²SCAN's mean masses were 8% off for the electrons of 12 semiconductors and 13% off for the holes of nine, which were mostly too light."}, "notes": ["A carrier's mass is the harmonic mean over directions.", "The distance to the next band is the least at one k-point, among the states within 0.1 eV of the edge.", "Spin–orbit coupling on its heavy atoms can change the masses markedly.", "Spin–orbit coupling splits a degenerate valence top, and can make the holes' density-of-states mass lighter.", "The remaining notes are on the crystal's structure and ground state.", "The ground state's two gaps alone don't show whether spin–orbit coupling has inverted the bands.", "With spin–orbit coupling a gap in r²SCAN+rVV10 is usually too narrow, unless the bands are inverted, so it needn't be nearer the real one than the gap without."], "caution": "The crystal's structure or ground state is in some doubt; see the notes after the results.", "structure": {"cell": {"a": 4.268, "c": 7.159}, "sites": [["Cd", "1a", 0, 0, 0], ["Zn", "1b", "1/3", "2/3", 0.4616], ["Te", "1b", "1/3", "2/3", 0.8285], ["Se", "1a", 0, 0, 0.3667]], "relaxed_in": "r²SCAN+rVV10", "starting_structure": "a calculated one from the Alexandria database"}, "values": {"electron_mass_mₑ": 0.11, "electron_masses_by_direction_mₑ": {"in the ab plane": 0.1, "along c": 0.13}, "electron_density_of_states_mass_mₑ": 0.1, "effective_density_of_conduction_states_at_300_K_per_cm3": 8e+17, "conduction_bottom_at": "Γ", "distance_to_the_next_conduction_band_eV": 2.19, "hole_mass_mₑ": 0.75, "hole_masses_by_direction_mₑ": {"in the ab plane": 0.55, "along c": 2.6}, "hole_density_of_states_mass_mₑ": 1.4, "effective_density_of_valence_states_at_300_K_per_cm3": 4.2e+19, "valence_top_at": "Γ", "distance_to_the_next_valence_band_eV": 0.0}, "ground_state": {"method": "r²SCAN+rVV10", "program": "dft", "energy_above_hull_meV_per_atom": 107, "magnetic_order": "none"}, "notes_on_the_results": {"notes": ["Two bands meet at the valence top, to within 5 meV.", "The remaining notes are on the crystal's structure and ground state.", "In r²SCAN+rVV10, a gap as narrow as this crystal's is often half the real one, or less."]}, "run_times": {"this_property": ["r²SCAN+rVV10 single point with band energies, 6 runs (4 atoms, 243 k-points): from 12 s (bands at 88 k-points) to 20 s (bands at 320 k-points) on 4 vCPUs (AMD EPYC), summing to 89 s.", "BoltzTraP2, band interpolation and Boltzmann transport (4 atoms, 3 bands, 341 irreducible k-points): 24 s on 4 vCPUs (AMD EPYC).", "Together these used 7.5 vCPU-minutes."]}}